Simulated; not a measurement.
{"formula": "Ba2GdPaO6", "space_group": "Fm-3m", "property": "magnetic ground state among collinear orders", "method": {"name": "r²SCAN", "program": "dft", "known_error": "On compounds whose moments are Gd's in our tests, it told rightly whether a magnet has a net moment or is an antiferromagnet in 74 of 88, and gave a net moment to 14 of the 68 antiferromagnets. Its competing phases and elements may have used any of our builds. Put on one zero, their energies agreed within 0.13 meV per atom in nine of ten, but about one magnetic run in fifty ended in another state."}, "notes": ["The moments are spins alone, and a site's is that within a sphere whose radius is about 0.4 of its atom's shortest bond.", "The values with spin–orbit coupling rest on a further run, with no atom moved and the spins started along c. All the others leave it out.", "Few compounds of Pa have been made, so a missing competing phase is likelier than usual.", "The gap in r²SCAN is typically 20 to 30% too narrow, by our tests.", "With spin–orbit coupling a gap in r²SCAN is usually too narrow, so it needn't be nearer the real one than the gap without."], "caution": "Some of these results are doubtful; see the notes after them.", "structure": {"cell": {"a": 8.862}, "sites": [["Ba", "8c", 0.25, 0.25, 0.25], ["Gd", "4a", 0, 0, 0], ["Pa", "4b", 0.5, 0.5, 0.5], ["O", "24e", 0.2556, 0, 0]], "relaxed_in": "r²SCAN", "starting_structure": "a calculated one from the Materials Project"}, "values": {"magnetic_order": "ferromagnetic", "kind_of_order_is_decided_in_this_method": false, "net_moment_μB_per_formula_unit": 7.0, "magnetisation_T": 0.47, "site_moments_μB": {"Gd": 6.83}, "with_spin_orbit": {"sizes_of_spin_moments_μB": {"Gd": 6.8}, "net_spin_moment_μB_per_formula_unit": 6.97}, "without_it_on_the_same_k_points": {"sizes_of_spin_moments_μB": {"Gd": 6.83}, "net_spin_moment_μB_per_formula_unit": 7.0}, "list_of_orders": [{"order": "spins opposed in 2/3 of the Gd–Gd pairs at 6.27 Å", "energy_meV_per_magnetic_atom": -0.3}, {"order": "spins opposed in half of the Gd–Gd pairs at 6.27 Å", "energy_meV_per_magnetic_atom": -0.2}, {"order": "parallel spins", "energy_meV_per_magnetic_atom": 0}]}, "ground_state": {"method": "r²SCAN", "program": "dft", "energy_above_hull_meV_per_atom": 44}, "notes_on_the_results": {"notes": ["By their coarse meshes of k-points, the list's energies can be several meV off.", "The lowest orders that were compared lie within 1 meV per magnetic atom of each other, so in this method the crystal would order only below about 10 K, if at all, unless other pairs of spins couple more strongly.", "The crystal lies 44 meV per atom above another structure of this formula, one built by analogy with a form of Ba₂NdTaO₆, in space group C2/m.", "The magnetic order is undecided, since the lowest states are too close to rank with confidence. One of them has opposed spins and no net moment, and the values are for another.", "No state is clearly lower than this one, of those found from three collinear starts. The list's distances and energies, per Gd, are from rougher runs with fewer k-points, on the structure relaxed from parallel spins. With the full k-points, and relaxed only where that promised a gain, the best other state lies 0.3 meV per Gd lower. That is so slight that parallel spins are shown by convention. The gap depends on the order: in r²SCAN and on the same k-points, another state, with opposed spins and no net moment, has a gap that is 0.06 eV wider. In the rougher runs, an opposed order at −0.2 meV per Gd has a gap in r²SCAN that is 0.16 eV wider than parallel spins'."]}}